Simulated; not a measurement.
{"formula": "Pb5Mn3Cl16", "space_group": "Cm", "property": "magnetic ground state among collinear orders", "method": {"name": "r²SCAN+U+rVV10 (U = 1.7 eV on Mn)", "program": "dft", "known_error": "On oxides and halides with a U in our tests, it told rightly whether a magnet has a net moment or is an antiferromagnet in 158 of 184, missed measured ordered moments by 0.3 μB on average, and gave an order to 10 of 11 that really have none. Its competing phases and elements may have used any of our builds. Put on one zero, their energies agreed within 0.13 meV per atom in nine of ten, but about one magnetic run in fifty ended in another state."}, "notes": ["The moments are spins alone, and a site's is that within a sphere whose radius is about 0.4 of its atom's shortest bond.", "A label such as Mn1 counts that element's sites, in the structure's order.", "The values with spin–orbit coupling rest on a further run, with no atom moved and the spins started along c. All the others leave it out.", "In our tests on five chlorides and bromides, the gap in r²SCAN with a U was up to 1.5 eV too narrow.", "With spin–orbit coupling a gap in r²SCAN+U+rVV10 is usually too narrow, so it needn't be nearer the real one than the gap without."], "caution": "Some of these results are doubtful; see the notes after them.", "structure": {"cell": {"a": 14.192, "b": 7.829, "c": 12.622, "beta": 92.42}, "sites": [["Pb", "2a", 0, 0, 0], ["Pb", "2a", 0.1764, 0, 0.7443], ["Pb", "2a", 0.5114, 0, 0.2301], ["Pb", "4b", 0.4232, 0.2551, 0.5078], ["Mn", "2a", 0.6713, 0, 0.5005], ["Mn", "4b", 0.2519, 0.2496, 0.0128], ["Cl", "2a", 0.1824, 0, 0.1199], ["Cl", "2a", 0.3255, 0, 0.9073], ["Cl", "2a", 0.3502, 0, 0.3679], ["Cl", "2a", 0.5311, 0, 0.6243], ["Cl", "2a", 0.6852, 0, 0.1181], ["Cl", "2a", 0.8142, 0, 0.3838], ["Cl", "2a", 0.8165, 0, 0.8995], ["Cl", "2a", 0.986, 0, 0.6692], ["Cl", "4b", 0.093, 0.2676, 0.3846], ["Cl", "4b", 0.1085, 0.2524, 0.8881], ["Cl", "4b", 0.2512, 0.2704, 0.6153], ["Cl", "4b", 0.4008, 0.2652, 0.1291]], "relaxed_in": "r²SCAN+U+rVV10 (U = 1.7 eV on Mn)", "starting_structure": "a calculated one from the Alexandria database"}, "values": {"magnetic_order": "ferrimagnetic", "kind_of_order_is_decided_in_this_method": false, "net_moment_μB_per_formula_unit": 5.0, "magnetisation_T": 0.083, "site_moments_μB": {"Mn1": -4.5, "Mn2": 4.5, "Cl1": 0.05, "Cl2": 0.05, "Cl5": 0.04, "Cl7": 0.05}, "with_spin_orbit": {"sizes_of_spin_moments_μB": {"Mn": 4.5}, "net_spin_moment_μB_per_formula_unit": 5.0}, "without_it_on_the_same_k_points": {"sizes_of_spin_moments_μB": {"Mn": 4.5}, "net_spin_moment_μB_per_formula_unit": 5.0}, "list_of_orders": [{"order": "spins opposed in none of the Mn2–Mn2 pairs at 3.91 Å, none of the Mn1–Mn2 pairs at 6.61 Å, all at 6.81 Å and all of the Mn2–Mn2 pairs at 7.10 Å", "energy_meV_per_magnetic_atom": -0.4}, {"order": "spins opposed in none of the Mn2–Mn2 pairs at 3.91 Å, all of the Mn1–Mn2 pairs at 6.61 Å, all at 6.81 Å and all of the Mn2–Mn2 pairs at 7.10 Å", "energy_meV_per_magnetic_atom": -0.4}, {"order": "spins opposed in none of the Mn2–Mn2 pairs at 3.91 Å, none of the Mn1–Mn2 pairs at 6.61 Å, none at 6.81 Å and all of the Mn2–Mn2 pairs at 7.10 Å", "energy_meV_per_magnetic_atom": -0.3}, {"order": "the ground state's order (spins opposed in none of the Mn2–Mn2 pairs at 3.91 Å, all of the Mn1–Mn2 pairs at 6.61 Å, all at 6.81 Å and none of the Mn2–Mn2 pairs at 7.10 Å)", "energy_meV_per_magnetic_atom": -0.2}, {"order": "parallel spins", "energy_meV_per_magnetic_atom": 0}, {"order": "spins opposed in all of the Mn2–Mn2 pairs at 3.91 Å, half of the Mn1–Mn2 pairs at 6.61 Å, half at 6.81 Å and none of the Mn2–Mn2 pairs at 7.10 Å", "energy_meV_per_magnetic_atom": 0.7}]}, "ground_state": {"method": "r²SCAN+U+rVV10", "program": "dft", "energy_above_hull_meV_per_atom": 78}, "notes_on_the_results": {"notes": ["By their coarse meshes of k-points, the list's energies can be several meV off.", "The magnetic order is undecided, since the lowest states are too close to rank with confidence. One of them has opposed spins and no net moment, and the values are for another. Spins are parallel out to 3.91 Å, and opposed in all of the Mn1–Mn2 pairs at 6.61 Å and in all at 6.81 Å.", "No state is clearly lower than this one, of those found from 15 collinear starts. The list's distances and energies, per Mn, are from rougher runs with fewer k-points, on the structure relaxed from parallel spins. With the full k-points, and relaxed only where that promised a gain, this state lies 0.2 meV per Mn below parallel spins. Relaxing this order promised next to no gain, so its structure is the one to which the parallel start relaxed. The gap depends on the order: in r²SCAN+U+rVV10 and on the same k-points, another state, with opposed spins and no net moment, has a gap that is 0.06 eV wider. The list leaves out further states, from −0.3 up."]}}